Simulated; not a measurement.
{"formula": "C7H5N3OS", "space_group": "P2_1/c", "property": "refractive index and optical absorption", "method": {"name": "r²SCAN+rVV10 by independent particles, moved to HSE06's gap, without excitons, local fields, phonons or spin–orbit coupling", "program": "dft", "known_error": "In our tests on three crystals of molecules or rare-gas atoms the refractive index was 6 to 9% too high, partly because their relaxed cells are denser than the measured ones."}, "notes": ["Local fields, which are strong in a molecule or a molecular ion, would lower the index most along its bonds, and can halve the birefringence, though they hardly changed a carbonate's.", "The onsets rest on HSE06's gap, which is too narrow in such crystals, and leave out excitons, which lower a real edge and so take back much of that error, or reverse it. In our two tests, that gap lay 0.3 and 0.4 eV above the measured edge of absorption.", "Coordinates of k are in the reciprocal axes of the conventional cell.", "The remaining notes are on the crystal's structure and ground state.", "In a crystal of molecules, the gap in r²SCAN+rVV10 was typically 35 to 45% narrower than by G₀W₀ in our tests."], "values": {"refractive_index_at_long_wavelengths": 1.89, "electronic_permittivity": 3.59, "refractive_index_at_589_nm": 1.99, "refractive_index_at_589_nm_by_polarisation": {"at 50° from a": 1.56, "along b": 2.0, "at 39° from c": 2.32}, "birefringence_at_long_wavelengths": 0.628, "birefringence_at_589_nm": 0.761, "abbe_number": 11, "onset_of_direct_absorption_at_1_per_μm_eV": 3.38, "onset_above_band_gap_eV": 0.02, "onset_of_direct_absorption_at_10_per_μm_eV": 3.45, "direct_absorption_at_589_nm_per_μm": 0, "efficiency_of_an_ideal_solar_cell_0.5_μm_thick_by_direct_absorption_percent": 1.8}, "structure": {"cell": {"a": 4.982, "b": 18.016, "c": 8.401, "beta": 100.81}, "sites": [["C", "4e", 0.0157, 0.1592, 0.1159], ["C", "4e", 0.2021, 0.5782, 0.8587], ["C", "4e", 0.2899, 0.1602, 0.9412], ["C", "4e", 0.3566, 0.5273, 0.7906], ["C", "4e", 0.3791, 0.6764, 0.7381], ["C", "4e", 0.4602, 0.1291, 0.8368], ["C", "4e", 0.4719, 0.0529, 0.8096], ["H", "4e", 0.0255, 0.7224, 0.8972], ["H", "4e", 0.0636, 0.5604, 0.9368], ["H", "4e", 0.3394, 0.0314, 0.3141], ["H", "4e", 0.348, 0.0144, 0.8637], ["H", "4e", 0.3812, 0.736, 0.7189], ["O", "4e", 0.1587, 0.1139, 0.0299], ["N", "4e", 0.067, 0.2284, 0.0706], ["N", "4e", 0.2128, 0.6514, 0.8329], ["N", "4e", 0.2384, 0.2295, 0.9619], ["S", "4e", 0.1707, 0.6287, 0.255]], "relaxed_in": "r²SCAN+rVV10", "starting_structure": "a measured one from the Crystallography Open Database"}, "ground_state": {"method": "r²SCAN+rVV10", "program": "dft", "energy_above_hull_meV_per_atom": 277, "magnetic_order": "none"}, "notes_on_the_results": {"notes": ["Every transition is moved up by 0.74 eV, which makes the least direct gap 3.38 eV, as in HSE06. The band gap in HSE06 is 3.36 eV, and without phonons nothing is absorbed between the two.", "The transition across r²SCAN+rVV10's least direct gap, at a point near k = (0.02, 0, 0.11), is weak: its Kane energy 2|p|²/m is 0.28 eV, as a mean over polarisations. The first transition at that point whose mean Kane energy is 1 eV or more lies 1.52 eV higher. But absorption is strong just above that gap, so the transition across the least direct gap doesn't describe the edge.", "Some polarisation reaches 1 per μm at 3.38 eV, and at 3.64 eV all of them do, a spread of 0.26 eV. The first polarisation lies at 36° from c and the last at 50° from a, 88° apart.", "Up to 10 eV, the mean ε₂, smoothed by 0.1 eV, has 8 peaks, of which the lowest in energy and the most prominent are 4.6 at 3.8 eV, 6.7 at 5.1 eV, 3.2 at 5.8 eV and 2.9 at 6.5 eV.", "The remaining notes are on the crystal's structure and ground state.", "Its volume ends 6% smaller than in the measured structure from which it began. The calculation leaves out thermal and zero-point expansion."]}, "run_times": {"this_property": ["HSE06 single point with band energies (68 atoms, 12 k-points, bands at 8 k-points): 36 s on 32 vCPUs (AMD EPYC).", "r²SCAN+rVV10 single point with independent-particle optics (68 atoms, 24 k-points, 293 bands, k·p interpolation between the k-points): 55 s on 16 vCPUs (AMD EPYC).", "r²SCAN+rVV10 single point with independent-particle optics (68 atoms, 24 k-points, 1 k-point for the optics, 98 empty bands): 33 s on 16 vCPUs (AMD EPYC).", "Together these used 43 vCPU-minutes."]}}